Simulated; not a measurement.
{"material": "amorphous Pr₀.₈Be₀.₂O₀.₈₅N₀.₃₇ on GaN", "family": "amorphous insulators on GaN and silicon carbide", "design": {"channel": "GaN", "host": "Pr", "guest": "Be", "share": 0.2, "nitrogen": 0.3}, "what": "one cell of amorphous Pr₀.₈Be₀.₂O₀.₈₅N₀.₃₇", "formula": "Be9Pr36N16O39", "method": "Quenched from the melt with the learned potential PET-MAD, which also gave the vibrations, and relaxed with its cell in r²SCAN (our DFT code). The gap with vibrations is from one snapshot, so its difference from the gap at rest is noisy. A gap is at Γ. It passes over one filled level for every 20 anions, and up to as many empty ones that are spread over fewer than ten atoms. The optical permittivity is from r²SCAN in VASP.", "check_against_measurements": {"summary": "Barriers for holes were compared with 18 photoemission values from three groups, mostly of simple oxides on GaN. A change of insulator within one group's values was 0.63 eV off, against 1.03 eV for predicting no change, but among the metal oxides alone it was hardly better than predicting no change. Barriers for electrons failed the same check (1.6 eV off, no better than no change), and oxynitrides, the interface's own dipole and the other properties are unchecked.", "properties": {"barrier for holes": {"bar": "missed, with an error in a change of 0.63 eV, where 0.5 was allowed and predicting no change gives 1.03", "least_change_taken_as_resolved": "0.65 eV"}}, "failed": {"barrier for electrons": "an error in a change of 1.63 eV, against a bar of 0.50 and 1.60 for predicting no change"}}, "known_limit": "Against 12 measured cases on GaN and SiC, ten of this method's conduction edges were within about 0.8 eV, as often high as low. MgO's was about 3 eV too low, and that of an oxide of Al and Ti 1.5 eV too high. So a change in the barrier for electrons between insulators was no better than predicting none. Where our DFT code holds a lanthanide's 4f shell in the core, it uses pslibrary's PAW files with an added f projector. That projector was set by agreement with VASP, so a repeat in VASP isn't wholly independent.", "caveats": ["The learned potential treated Pr as La. DFT has Pr with its 4f shell in the core, so the edges leave out any 4f levels.", "By our own rule, a cell is partly crystallised if its cations' strongest Bragg peak is over half a perfect crystal's. Glassy ones have 0.15 to 0.4 of it, and some lie between.", "The hybrid's gaps of these glasses can miss those of real films by about 2 eV either way. Silica's is 9.9 eV against a measured 8.9 (Afanas'ev and Stesmans, 2000), and MgO's barriers on GaN are 2.3 eV for holes and 0.1 for electrons, against a measured 1.2 and 2.8 (Supardan and colleagues, 2019)."], "quench_ps": 13.8, "partly_crystallised": false, "density_g_cm3": 5.846, "optical_permittivity_zz": 4.867, "gap_ev": {"r2scan": 2.235, "hse06": 2.908, "dielectric_dependent_pbe0": 3.312, "dielectric_dependent_pbe0_with_vibrations": 3.065}, "cations": {"Be": {"anions_around": 2.889, "median_bond_angstrom": 1.595}, "Pr": {"anions_around": 5.778, "median_bond_angstrom": 2.442}}, "largest_force_left_ev_angstrom": 0.065, "structure_from_learned_potential": {"lattice_angstrom": [[12.014, 0.0, 0.0], [0.0, 12.014, 0.0], [0.0, 0.0, 12.014]], "sites_fractional": [["O", 0.7303, 0.2456, 0.9261], ["Be", 0.4557, 0.488, 0.6859], ["Pr", 0.1252, 0.7286, 0.1109], ["O", 0.4204, 0.5777, 0.7696], ["Be", 0.6823, 0.6455, 0.0308], ["N", 0.6876, 0.5887, 0.3819], ["Pr", 0.7525, 0.308, 0.7439], ["Be", 0.8745, 0.3235, 0.2437], ["O", 0.9718, 0.7796, 0.9909], ["Pr", 0.7858, 0.8422, 0.771], ["Pr", 0.6686, 0.4046, 0.0694], ["O", 0.8138, 0.9337, 0.5886], ["O", 0.9743, 0.0778, 0.387], ["N", 0.3274, 0.155, 0.5672], ["N", 0.3015, 0.7419, 0.014], ["Pr", 0.4312, 0.3745, 0.9033], ["O", 0.7752, 0.419, 0.5731], ["Pr", 0.3004, 0.1435, 0.9804], ["Pr", 0.757, 0.6163, 0.5682], ["O", 0.3695, 0.8324, 0.745], ["O", 0.526, 0.7904, 0.1587], ["Pr", 0.6313, 0.9918, 0.5759], ["O", 0.7874, 0.7968, 0.2578], ["O", 0.532, 0.2308, 0.393], ["O", 0.6392, 0.1759, 0.6438], ["N", 0.0996, 0.4444, 0.6373], ["O", 0.43, 0.185, 0.8124], ["O", 0.457, 0.0794, 0.2129], ["N", 0.5419, 0.4536, 0.2522], ["Pr", 0.886, 0.8978, 0.3968], ["Pr", 0.2627, 0.6113, 0.884], ["Pr", 0.6855, 0.3742, 0.3786], ["O", 0.6924, 0.9774, 0.3835], ["Pr", 0.4829, 0.2715, 0.5892], ["O", 0.2439, 0.3162, 0.9003], ["O", 0.4084, 0.4625, 0.573], ["Pr", 0.9762, 0.037, 0.6241], ["O", 0.0397, 0.85, 0.2586], ["Pr", 0.4344, 0.733, 0.5879], ["Pr", 0.4255, 0.6114, 0.1462], ["O", 0.3197, 0.4911, 0.0238], ["O", 0.9214, 0.2303, 0.6876], ["O", 0.5498, 0.4095, 0.7328], ["Pr", 0.874, 0.1859, 0.0405], ["Be", 0.1907, 0.2642, 0.277], ["O", 0.8726, 0.6675, 0.7347], ["Pr", 0.1867, 0.794, 0.3906], ["Pr", 0.3466, 0.0312, 0.7212], ["Be", 0.0735, 0.1453, 0.4231], ["O", 0.2062, 0.9932, 0.0585], ["Pr", 0.427, 0.2954, 0.2243], ["Pr", 0.1028, 0.0354, 0.2169], ["O", 0.9901, 0.2963, 0.1831], ["Pr", 0.6515, 0.1053, 0.2399], ["N", 0.5048, 0.275, 0.0482], ["N", 0.908, 0.415, 0.3399], ["Pr", 0.9602, 0.3602, 0.5327], ["Pr", 0.3815, 0.9125, 0.1245], ["N", 0.1582, 0.3939, 0.3093], ["N", 0.1984, 0.6362, 0.2671], ["N", 0.4669, 0.9029, 0.4964], ["N", 0.5693, 0.5753, 0.0016], ["Pr", 0.8176, 0.872, 0.0825], ["Pr", 0.5979, 0.7968, 0.334], ["O", 0.7726, 0.4688, 0.8708], ["O", 0.09, 0.5679, 0.9842], ["Be", 0.2171, 0.1828, 0.5016], ["O", 0.7861, 0.5925, 0.0946], ["Pr", 0.8541, 0.6116, 0.2863], ["Be", 0.1781, 0.516, 0.2762], ["Pr", 0.3804, 0.0533, 0.394], ["Be", 0.5597, 0.5615, 0.3357], ["Pr", 0.133, 0.383, 0.0512], ["Pr", 0.2318, 0.4973, 0.512], ["O", 0.2671, 0.9289, 0.2837], ["N", 0.7558, 0.2788, 0.2099], ["N", 0.7201, 0.0383, 0.0696], ["Pr", 0.0765, 0.9388, 0.9142], ["Pr", 0.9051, 0.6, 0.9233], ["O", 0.235, 0.2393, 0.1533], ["N", 0.1948, 0.1613, 0.3641], ["Pr", 0.6282, 0.5813, 0.8146], ["N", 0.6223, 0.7279, 0.6727], ["N", 0.9844, 0.8934, 0.751], ["O", 0.0932, 0.1932, 0.5449], ["O", 0.1843, 0.0828, 0.8162], ["Be", 0.0255, 0.377, 0.2852], ["Pr", 0.4993, 0.8173, 0.8773], ["O", 0.4701, 0.6537, 0.3555], ["O", 0.4288, 0.9858, 0.9454], ["O", 0.2232, 0.6838, 0.5539], ["Pr", 0.5954, 0.1067, 0.9244], ["O", 0.0151, 0.2872, 0.9327], ["O", 0.6185, 0.9532, 0.7924], ["Pr", 0.0331, 0.7361, 0.6322], ["Pr", 0.1095, 0.2772, 0.7634], ["O", 0.909, 0.6989, 0.4732], ["O", 0.0597, 0.8861, 0.5156], ["O", 0.9677, 0.0154, 0.057], ["O", 0.719, 0.7395, 0.9418]]}, "structure_after_r2scan": {"lattice_angstrom": [[12.032, -0.076, -0.109], [-0.076, 12.153, 0.005], [-0.109, 0.005, 11.661]], "sites_fractional": [["O", 0.7339, 0.2519, 0.9301], ["Be", 0.4464, 0.4706, 0.6729], ["Pr", 0.1066, 0.7055, 0.1093], ["O", 0.4061, 0.5672, 0.7445], ["Be", 0.6766, 0.6417, 0.0283], ["N", 0.6861, 0.5908, 0.3813], ["Pr", 0.7732, 0.3095, 0.7448], ["Be", 0.8663, 0.3321, 0.2356], ["O", 0.96, 0.7767, 0.9908], ["Pr", 0.7984, 0.8343, 0.7623], ["Pr", 0.669, 0.3988, 0.0536], ["O", 0.8259, 0.9399, 0.5907], ["O", 0.9849, 0.075, 0.3914], ["N", 0.3343, 0.1232, 0.5687], ["N", 0.235, 0.7922, 0.9977], ["Pr", 0.4151, 0.4062, 0.9042], ["O", 0.7755, 0.4068, 0.5669], ["Pr", 0.3382, 0.1635, 0.0009], ["Pr", 0.7669, 0.6035, 0.5689], ["O", 0.3827, 0.8132, 0.767], ["O", 0.5042, 0.787, 0.1534], ["Pr", 0.6489, 0.0062, 0.5683], ["O", 0.7841, 0.7987, 0.2556], ["O", 0.5426, 0.2153, 0.4076], ["O", 0.6455, 0.1705, 0.6844], ["N", 0.0903, 0.4398, 0.6431], ["O", 0.4227, 0.1795, 0.8062], ["O", 0.4478, 0.0863, 0.1963], ["N", 0.5249, 0.4636, 0.2688], ["Pr", 0.8913, 0.8955, 0.3994], ["Pr", 0.2613, 0.6563, 0.8578], ["Pr", 0.687, 0.3761, 0.3789], ["O", 0.7022, 0.9817, 0.3709], ["Pr", 0.4793, 0.2494, 0.612], ["O", 0.2453, 0.3122, 0.9087], ["O", 0.3923, 0.4168, 0.5699], ["Pr", 0.0062, 0.0269, 0.6327], ["O", 0.0411, 0.8379, 0.2578], ["Pr", 0.4498, 0.7389, 0.5872], ["Pr", 0.4243, 0.6027, 0.1561], ["O", 0.3077, 0.533, 0.0011], ["O", 0.9276, 0.2176, 0.6802], ["O", 0.5419, 0.4063, 0.7349], ["Pr", 0.8773, 0.1846, 0.0439], ["Be", 0.1914, 0.281, 0.2916], ["O", 0.8788, 0.6609, 0.7317], ["Pr", 0.1907, 0.7828, 0.3891], ["Pr", 0.3339, 0.0166, 0.7368], ["Be", 0.0836, 0.1465, 0.4247], ["O", 0.2129, 0.0355, 0.0637], ["Pr", 0.4335, 0.2969, 0.2402], ["Pr", 0.1078, 0.0247, 0.2272], ["O", 0.9846, 0.315, 0.1752], ["Pr", 0.6464, 0.1022, 0.2221], ["N", 0.4961, 0.2937, 0.0463], ["N", 0.8932, 0.4212, 0.3362], ["Pr", 0.968, 0.3469, 0.5235], ["Pr", 0.36, 0.9109, 0.1128], ["N", 0.135, 0.3962, 0.3478], ["N", 0.2093, 0.6205, 0.2679], ["N", 0.4903, 0.9028, 0.4885], ["N", 0.5582, 0.577, 0.9977], ["Pr", 0.8217, 0.8748, 0.0812], ["Pr", 0.5988, 0.8003, 0.3311], ["O", 0.7598, 0.4704, 0.8629], ["O", 0.0788, 0.5665, 0.9692], ["Be", 0.2296, 0.1727, 0.5025], ["O", 0.7782, 0.5857, 0.091], ["Pr", 0.8464, 0.6151, 0.285], ["Be", 0.1712, 0.5059, 0.2915], ["Pr", 0.3912, 0.0454, 0.3922], ["Be", 0.5536, 0.5667, 0.3559], ["Pr", 0.129, 0.3913, 0.0399], ["Pr", 0.2288, 0.4986, 0.5259], ["O", 0.2703, 0.9226, 0.2896], ["N", 0.7516, 0.2744, 0.2023], ["N", 0.7145, 0.0334, 0.0513], ["Pr", 0.0884, 0.933, 0.9289], ["Pr", 0.8972, 0.5994, 0.9189], ["O", 0.2489, 0.2943, 0.1715], ["N", 0.2025, 0.164, 0.3599], ["Pr", 0.6142, 0.5777, 0.8052], ["N", 0.6361, 0.7187, 0.6644], ["N", 0.0001, 0.8752, 0.7563], ["O", 0.1088, 0.1925, 0.5492], ["O", 0.1586, 0.0701, 0.7869], ["Be", 0.0134, 0.3884, 0.2861], ["Pr", 0.5319, 0.8329, 0.894], ["O", 0.4706, 0.6595, 0.3848], ["O", 0.4387, 0.9936, 0.9428], ["O", 0.2262, 0.6864, 0.5679], ["Pr", 0.604, 0.1135, 0.89], ["O", 0.0021, 0.2923, 0.9253], ["O", 0.6333, 0.9487, 0.7817], ["Pr", 0.0371, 0.7305, 0.6305], ["Pr", 0.1091, 0.2689, 0.7636], ["O", 0.9077, 0.7016, 0.4721], ["O", 0.0698, 0.8809, 0.5106], ["O", 0.9693, 0.0143, 0.0698], ["O", 0.7133, 0.7397, 0.9412]]}, "run_times": ["r²SCAN and HSE06 on the channel's crystal in our DFT code (4 atoms): 11 s on 16 vCPUs (Intel Xeon).", "melt, quench and vibrations of the glass with PET-MAD, 6 runs (100 atoms): 1,668 to 1,767 s each on 4 vCPUs (AMD EPYC).", "r²SCAN relaxation of the glass in our DFT code, 6 runs (100 atoms): 410 to 947 s each on 16 vCPUs (AMD EPYC, Intel Xeon).", "levels of the glass in our DFT code, once with HSE06 and twice with dielectric-dependent PBE0, 6 runs (100 atoms): 228 to 587 s each on 16 vCPUs (AMD EPYC, Intel Xeon).", "melt and quench of the insulator on the channel with PET-MAD, 10 runs (287 atoms): 1,075 to 1,785 s each on 16 vCPUs (AMD EPYC).", "r²SCAN relaxation of the stack in our DFT code, 10 runs (377 atoms): 597 to 1,697 s each on 16 vCPUs (AMD EPYC, Intel Xeon)."]}